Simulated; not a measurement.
{"formula": "Ba2NbO3N", "space_group": "Cmcm", "property": "spin–orbit splittings at the band edges", "method": {"name": "r²SCAN with spin–orbit coupling", "program": "dft", "known_error": "In our tests on 11 semiconductors with no atom heavier than tellurium, r²SCAN's split-off energies were typically 5% under the measured ones (in Carrier and Wei, arXiv:cond-mat/0403409), while its gaps are usually too narrow, and its spin splittings have had only one test against measurement (Sakano et al., arXiv:1205.3005)."}, "notes": ["The bands, and so the gap, were made self-consistent with spin–orbit coupling, with no atom moved.", "The crystal has an inversion, which with time reversal keeps every level twofold, so no band's spins are split."], "values": {"r²SCAN_gap_without_the_coupling_eV": 0.98, "r²SCAN_gap_with_the_coupling_eV": 0.98, "valence_top_at": "Γ", "conduction_bottom_at": "Γ", "valence_spin_splitting_meV": 0, "valence_spin_splitting_coefficient_α_eV_Å": 0, "conduction_spin_splitting_meV": 0, "conduction_spin_splitting_coefficient_α_eV_Å": 0}, "structure": {"cell": {"a": 13.376, "b": 5.87, "c": 5.829}, "sites": [["Ba", "8g", 0.1449, 0.2356, 0.25], ["Nb", "4c", 0, 0.7291, 0.25], ["O", "4a", 0, 0, 0], ["O", "8g", 0.151, 0.7602, 0.25], ["N", "4b", 0, 0.5, 0]], "relaxed_in": "r²SCAN", "starting_structure": "a calculated one from the Open Quantum Materials Database"}, "ground_state": {"method": "r²SCAN", "program": "dft", "energy_above_hull_meV_per_atom": 0, "magnetic_order": "none"}, "notes_on_the_results": {"notes": ["Without the coupling, neither edge is a threefold level that lies clear of the other bands, so no split-off energy is given.", "The remaining notes are on the crystal's structure and ground state.", "At its size, the gap in r²SCAN is typically 20 to 40% too narrow, by our tests, and can be under half the real one."]}, "run_times": {"this_property": ["r²SCAN+SOC single point with band energies (14 atoms, 64 k-points, with a search for the band edges over many further k-points): 16 s on 16 vCPUs (AMD EPYC)."]}}